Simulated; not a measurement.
{"formula": "Fe2PtAl", "space_group": "F-43m", "property": "orbital make-up of the electronic states", "method": {"name": "r²SCAN, with Löwdin's projections of the states", "program": "our DFT code", "known_error": "In our tests on 61 crystals, our DFT code and VASP agreed within 0.05 eV on a centre and 1 point on a share nine times in ten, but another choice of orbitals often changes a share by 10 to 60% of itself, and typically moves a centre by 0.1 eV, or by 0.3 for an early metal's d and 0.7 for a metal's p."}, "notes": ["Our DFT code projects the states on free atoms' orbitals, made orthogonal by Löwdin's method, and our own script averages over energy, so counts and shares are approximate.", "A shell's centre is the mean energy of the middle 80% of its filled states, over all its element's atoms, and its marks are the means around their 10% and 90% points. Its count includes its share of the bonds, so a formally empty shell has one too.", "Energies are from the Fermi level, and states are counted down to −12 eV, or −17 for Al 3p. A shell may have gaps between its marks, so its centre is a mean and needn't be a level. Weight in a distant band can pull a mark far out, and the centre too.", "Densities of states are of both spins, and are converged to about 5%, except beside narrow peaks and in dips. Those at the Fermi level are averaged over about 0.1 eV, so beside a steep edge they take in its tail.", "The rest of the states lies in shells that aren't named, such as most elements' outer s, or in no orbital, as between the atoms. Most metals' empty p shells aren't projected on, so their neighbours' counts and shares take in part of that weight.", "These states are calculated without spin–orbit coupling, which would split Pt 5d.", "The remaining notes are on the crystal's structure and ground state.", "r²SCAN puts the magnetic metals Cr, Fe and Co too low in energy beside many of their compounds, so one that has been made can seem unstable, most of all where that element is among its competing phases.", "r²SCAN can give a metal moments that are too large, or that the real one lacks, and can choose the wrong order."], "values": {"filled_shells": {"Fe 3d": {"electrons_per_atom": 6.8, "centre_eV": -2.5, "lower_mark_eV": -5.1, "upper_mark_eV": -0.6}, "Pt 5d": {"electrons_per_atom": 9.0, "centre_eV": -4.46, "lower_mark_eV": -6.1, "upper_mark_eV": -1.9}, "Al 3p": {"electrons_per_atom": 2.6, "centre_eV": -4.13, "lower_mark_eV": -7.3, "upper_mark_eV": -1.2}}, "states_at_the_fermi_level_per_eV_per_atom": 0.47, "mean_states_per_eV_per_atom_in_ranges_from_the_fermi_level": {"−1.5 to 0 eV": 0.77, "−0.3 to 0 eV": 0.67, "0 to 0.3 eV": 0.3, "0 to 1.5 eV": 0.54}, "shares_at_the_fermi_level_percent": {"Fe 3d": 60, "Pt 5d": 14, "Al 3p": 11, "the rest": 15}, "states_at_the_fermi_level_per_eV_per_atom_of_its_element": {"Fe 3d": 0.56, "Pt 5d": 0.26, "Al 3p": 0.21}}, "structure": {"cell": {"a": 5.937}, "sites": [["Fe", "4a", 0, 0, 0], ["Fe", "4c", 0.25, 0.25, 0.25], ["Pt", "4b", 0.5, 0.5, 0.5], ["Al", "4d", 0.75, 0.75, 0.75]], "relaxed_in": "r²SCAN", "starting_structure": "a calculated one from the Open Quantum Materials Database"}, "ground_state": {"method": "r²SCAN", "program": "our DFT code", "energy_above_hull_meV_per_atom": 75, "magnetic_order": "ferromagnetic"}, "notes_on_the_results": {"notes": ["Within 1.5 eV of the Fermi level the density of states, per eV and atom and averaged over about 0.1 eV, is highest (1.38) at the lower end of that range. Within 1.5 eV of the Fermi level it is lowest (0.27) at +0.25 eV."]}, "run_times": {"this_property": ["Our DFT code, r²SCAN single point with density of states (4 atoms, 10×10×10 k-mesh, 19×19×19 k-mesh for the density of states, spin-polarised): 26 s on 4 vCPUs (AMD EPYC)."]}}